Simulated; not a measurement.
{"formula": "BiMnSe2Br", "space_group": "Pnma", "property": "lattice thermal conductivity", "of": {"temperature_K": 300}, "method": {"name": "the phonons' Boltzmann equation with three-phonon, four-phonon and isotope scattering but none by spins, and wave-like tunnelling between branches, on forces from r²SCAN+rVV10", "program": "The DFT code, phono3py 4.13 and FourPhonon 1.3, with our own scripts for the force constants", "known_error": "In our test of r²SCAN near 300 K on 44 crystals that are bonded in three dimensions, it lay typically 13% above single crystals' measured values and 50% above polycrystals', and one in ten was off by a factor of 2. None of those was a metal or a magnet, or held hydrogen."}, "notes": ["The crystal is taken as perfectly ordered, and any mixing of its elements on one kind of site, as in a solid solution, would usually lower the conductivity, and greatly if their masses differ widely.", "The conductivity is a mean over directions, for the perfect lattice as it is at 0 K, whether or not that survives to this temperature.", "The force constants were fitted to the forces in 36 randomly displaced supercells, with Born charges found by perturbation theory with PBEsol+U, on the crystal as relaxed in that, with a U of 3.9 eV on Mn.", "The strongest bonds set the cubic forces' share, which says little of a loosely held atom.", "The carriers' medians are weighted by the heat that each mode carries, and that of the free path needn't be the product of the other two. These medians follow whichever modes still carry the heat, so more scattering can raise them.", "The carriers' speed along a direction is only its part that way, and the figures that name no direction are of the mean.", "Branches are counted from the lowest at each wavevector.", "The phonons' mesh has 325 wavevectors, and a listed mode's share of the heat is that of all its equivalent wavevectors together. The modes nearest Γ also stand for the longer waves that the mesh misses, so their shares, and those of the lowest frequencies, depend on the mesh.", "Tunnelling between branches is in the conductivity, and is left out of the shares of the heat and of the medians.", "An element's sites are numbered in the order in which the structure lists them.", "The heat capacity and the diffusivity too are the vibrations' alone.", "Wavevectors q are in the reciprocal axes of the conventional cell.", "The vibrations are calculated without spin–orbit coupling, which can shift them with such heavy atoms.", "The remaining notes are on the crystal's structure and ground state.", "Without spin–orbit coupling, the gap in r²SCAN+rVV10 of a compound of Pb, Bi or Po can be far wider than the real one, as it is in PbTe and Bi₂Te₃.", "With spin–orbit coupling a gap in r²SCAN+rVV10 is usually too narrow, so it needn't be nearer the real one than the gap without.", "r²SCAN+rVV10 can choose the wrong magnetic order, or give one to a crystal that really has none."], "caution": "The crystal's structure or ground state is in some doubt; see the notes after the results.", "values": {"conductivity_W_per_m_K": 1.1, "conductivity_by_axis_W_per_m_K": {"a": 0.94, "b": 1.6, "c": 0.71}, "isotopically_pure_conductivity_W_per_m_K": 1.1, "conductivity_in_100_nm_grains_W_per_m_K": 0.87, "conductivity_by_axis_within_one_100_nm_grain_W_per_m_K": {"a": 0.76, "b": 1.3, "c": 0.53}, "frequency_below_which_heat_is_carried_in_100_nm_grains_cm-1": {"50%": 36, "90%": 128}, "percent_of_heat_by_the_lowest_three_branches_in_100_nm_grains": 47, "lattice_thermal_diffusivity_mm2_per_s": 0.68, "isochoric_heat_capacity_MJ_per_m3_K": 1.58, "heat_carriers": {"median_free_path_nm": 14, "median_speed_km_per_s": 1.4, "median_lifetime_ps": 11, "percent_of_heat_capacity_that_carries_half_the_heat": 0.94}, "heat_carriers_along_the_best_direction": {"median_speed_km_per_s": 1.2, "median_lifetime_ps": 7.3, "percent_of_heat_capacity_that_carries_half_the_heat": 1.2}, "heat_carriers_along_the_worst_direction": {"median_speed_km_per_s": 1.2, "median_lifetime_ps": 22, "percent_of_heat_capacity_that_carries_half_the_heat": 0.17}, "frequency_below_which_heat_is_carried_cm-1": {"50%": 29, "90%": 111}, "percent_of_heat_by_frequency_cm-1": {"0 to 20": 29, "20 to 40": 35, "40 to 60": 12, "60 to 80": 9, "80 to 100": 4, "100 to 120": 3, "120 to 140": 2, "140 to 160": 2, "over 160": 4}, "percent_of_heat_by_branch": {"1": 26, "2": 15, "3": 17, "4": 4, "5": 3, "6": 2, "7 to 60": 33}, "modes_that_carry_the_most_heat": [{"branch": 3, "at": "q = (0, 0, 1/5)", "equivalent_wavevectors": 2, "frequency_cm-1": 15, "speed_km_per_s": 2.8, "lifetime_ps": 59, "percent_of_heat": 3.8}, {"branch": 1, "at": "q = (0, 1/13, 1/5)", "equivalent_wavevectors": 4, "frequency_cm-1": 14, "speed_km_per_s": 1.7, "lifetime_ps": 61, "percent_of_heat": 3.3}, {"branch": 3, "at": "q = (0, 1/13, 0)", "equivalent_wavevectors": 2, "frequency_cm-1": 22, "speed_km_per_s": 3.3, "lifetime_ps": 22, "percent_of_heat": 2.6}, {"branch": 1, "at": "q = (0, 1/13, 0)", "equivalent_wavevectors": 2, "frequency_cm-1": 11, "speed_km_per_s": 1.8, "lifetime_ps": 72, "percent_of_heat": 2.5}, {"branch": 1, "at": "q = (1/5, 0, 0)", "equivalent_wavevectors": 2, "frequency_cm-1": 12, "speed_km_per_s": 1.6, "lifetime_ps": 77, "percent_of_heat": 2.5}, {"branch": 2, "at": "q = (0, 1/13, 1/5)", "equivalent_wavevectors": 4, "frequency_cm-1": 14, "speed_km_per_s": 1.7, "lifetime_ps": 45, "percent_of_heat": 2.5}, {"branch": 1, "at": "q = (1/5, 1/13, 1/5)", "equivalent_wavevectors": 8, "frequency_cm-1": 18, "speed_km_per_s": 1.7, "lifetime_ps": 24, "percent_of_heat": 2.2}, {"branch": 2, "at": "q = (1/5, 0, 0)", "equivalent_wavevectors": 2, "frequency_cm-1": 13, "speed_km_per_s": 1.8, "lifetime_ps": 57, "percent_of_heat": 2.2}], "heat_capacity_weighted_anharmonic_linewidth_percent_of_frequency": 3.8, "cubic_forces_at_classical_thermal_displacements_percent_of_harmonic": 19, "four_phonon_percent_of_heat_carrying_phonons_scattering": 8, "tunnelling_percent_of_conductivity": 19}, "structure": {"cell": {"a": 9.868, "b": 4.022, "c": 12.853}, "sites": [["Bi", "4c", 0.1968, 0.25, 0.0318], ["Mn", "4c", 0.4943, 0.25, 0.76], ["Se", "4c", 0.2487, 0.25, 0.6792], ["Se", "4c", 0.445, 0.25, 0.3814], ["Br", "4c", 0.067, 0.25, 0.3897]], "relaxed_in": "r²SCAN+rVV10", "starting_structure": "a calculated one from the Open Quantum Materials Database"}, "ground_state": {"method": "r²SCAN+rVV10", "program": "dft", "energy_above_hull_meV_per_atom": 0, "magnetic_order": "antiferromagnetic"}, "notes_on_the_results": {"notes": ["The forces are those of the antiferromagnetic state that was calculated, at 0 K. Its spins then have less symmetry than the crystal, so the fit averages the force constants over their domains, and misses the harmonic forces by 0.5%. Heat that the spins carry is left out, and so is their scattering of phonons. That scattering would lower the lattice's part, above all where the spins are disordered. In our test at 300 K, MnF₂, MnO and MnTe, and NiO and Fe₂O₃ with a U, came out at 0.7 to 1.4 times their measured conductivities, but Cr₂O₃ at 3.4 times.", "The conductivity would be 8% higher without four-phonon scattering, and unchanged in the relaxation-time approximation.", "Our own correction for the longest sound waves, which phono3py's mesh samples poorly, gives 12% of the conductivity.", "The grains' walls are taken to scatter every phonon. The conductivity in grains includes 0.20 W/(m K) of tunnelling, which was calculated again with the walls' scattering added to the modes' widths. The values by axis within one grain include tunnelling.", "Tunnelling isn't calculated again for the mean values without four-phonon scattering and with one isotope of each element, but is held at 0.20 W/(m K).", "By the fitted force constants, the lowest optical mode at Γ is 33 cm⁻¹, moving the atoms mostly along b, with 75% of its kinetic energy on Bi and 19% on Se (12% on Se1); and the lowest mode of the waves that double the cell, at q = (0, 0, 1/2), is 23 cm⁻¹, moving the atoms mostly along a, with 44% of its kinetic energy on Bi, 30% on Se (17% on Se1 and 14% on Se2), 16% on Br and 10% on Mn. Under 40 cm⁻¹ the fit can be off by tens of cm⁻¹, and can hide a weak instability. A mode can be low because its atoms are heavy, so these shares needn't show which atom is held most loosely.", "A separate calculation of its harmonic spectrum, by frozen waves, found no imaginary mode at its own wavevectors.", "The remaining notes are on the crystal's structure and ground state.", "The ground state's band edges weren't searched for again with spin–orbit coupling, so its gap with that may be too wide."]}, "run_times": {"this_property": ["Drawing of randomly displaced supercells: 2 s on 4 vCPUs (AMD EPYC).", "r²SCAN+rVV10 single point, 40 runs (spin-polarised): from 56 s (160 atoms, 1 k-point) to 7.9 min (200 atoms, 2×2×2 k-mesh) on 16 vCPUs, summing to 88 min.", "PBEsol+U single point, 2 runs (40 atoms, spin-polarised): 14 s (12 k-points) and 35 s (40 k-points) on 16 vCPUs (AMD EPYC).", "PBEsol+U relaxation (40 atoms, 12 k-points, spin-polarised, 7 steps): 36 s on 16 vCPUs (AMD EPYC).", "PBEsol+U single point with band energies, 3 runs (40 atoms, 40 k-points, spin-polarised): from 73 s (bands at 25 k-points) to 1.8 min (bands at 49 k-points) on 16 vCPUs (AMD EPYC), summing to 4.4 min.", "PBEsol+U DFPT permittivity and Born charges with their ground state (40 atoms, 24 k-points, 72-point k-mesh for the density and further k-points of its own for the field's response, spin-polarised): 23 min on 32 vCPUs (Intel Xeon).", "phono3py and FourPhonon, phonon Boltzmann transport with three-phonon scattering and randomly sampled four-phonon processes, after a fit of force constants to given forces (20 atoms, 325 three-phonon q-points): 5.0 min on 16 vCPUs (AMD EPYC).", "Together these used 38 vCPU-hours."]}}